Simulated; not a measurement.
{"formula": "CsK2Sr2Cl7", "space_group": "C2/m", "property": "effective masses", "method": {"name": "r²SCAN+rVV10 without spin–orbit coupling or phonons, as the bare bands' conductivity masses, averaged over each edge's carriers at 300 K", "program": "The DFT code and BoltzTraP2 26.3.1", "known_error": "We have no test on bands as narrow as its holes', whose masses depend strongly on the functional, and whose real carriers often hop as small polarons, while in our tests the electrons' masses of 12 semiconductors were 8% off HSE06's."}, "notes": ["A carrier's mass is the harmonic mean over directions.", "The distance to the next band is the least at one k-point, among the states within 0.1 eV of the edge.", "A density-of-states mass gives the effective density of states at 300 K, and can lie under the conductivity mass where a band isn't parabolic.", "Coordinates of k are in the reciprocal axes of the conventional cell.", "The remaining notes are on the crystal's structure and ground state.", "The gap of a halide in r²SCAN+rVV10 is typically 25 to 35% too narrow, by our tests."], "structure": {"cell": {"a": 7.947, "b": 7.931, "c": 13.802, "beta": 104.41}, "sites": [["Cs", "2a", 0, 0, 0], ["K", "4i", 0.1105, 0, 0.3608], ["Sr", "4i", 0.4132, 0, 0.7871], ["Cl", "2b", 0, 0.5, 0], ["Cl", "4i", 0.2615, 0, 0.5817], ["Cl", "8j", 0.1714, 0.2549, 0.7975]], "relaxed_in": "r²SCAN+rVV10", "starting_structure": "a calculated one from the Alexandria database"}, "values": {"electron_mass_mₑ": 0.48, "electron_masses_by_direction_mₑ": {"at 7° from a": 0.46, "along b": 0.48, "at 7° from the normal to the ab plane": 0.5}, "electron_density_of_states_mass_mₑ": 0.47, "effective_density_of_conduction_states_at_300_K_per_cm3": 8.2e+18, "conduction_bottom_at": "Γ", "distance_to_the_next_conduction_band_eV": 0.63, "hole_mass_mₑ": 9.0, "hole_masses_by_direction_mₑ": {"along b": 4.3, "at 11° from a": 16, "at 11° from the normal to the ab plane": 25}, "hole_density_of_states_mass_mₑ": 5.8, "effective_density_of_valence_states_at_300_K_per_cm3": 3.5e+20, "valence_top_at": "zone-boundary point k = (1, 0, −0.5)", "distance_to_the_next_valence_band_eV": 0.05}, "ground_state": {"method": "r²SCAN+rVV10", "program": "dft", "energy_above_hull_meV_per_atom": 88, "magnetic_order": "none"}, "run_times": {"this_property": ["r²SCAN+rVV10 single point with band energies, 5 runs (12 atoms, 24 k-points): from 12 s (bands at 44 k-points) to 40 s (bands at 320 k-points) on 16 vCPUs (Intel Xeon), summing to 2.4 min.", "r²SCAN+rVV10 single point with band energies (12 atoms, 24 k-points, bands at 5 k-points): 16 s on 4 vCPUs (Intel Xeon).", "BoltzTraP2, band interpolation and Boltzmann transport (12 atoms, 7 bands, 317 irreducible k-points): 12 s on 4 vCPUs (AMD EPYC).", "Together these used 40 vCPU-minutes."]}}